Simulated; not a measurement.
{"formula": "ZnIn2Se2S2", "space_group": "P1", "property": "doping limits", "method": {"name": "r²SCAN+rVV10 supercells of the charged native defects, at one k-point, corrected for their size, and set against HSE06's band edges", "program": "VASP 6.6.1, with our DFT code for the band edges and the permittivity, and pydefect 0.10.1 for the correction", "known_error": "Where two crystals' limits differed by 0.75 eV or more, the one with the lower value had reached the higher measured carrier density in 26 of 26 p-type pairs, mostly against three oxides, and 36 of 47 n-type ones, and in wide gaps the limits can be too hopeful by 0.7 eV or more."}, "notes": ["The limits are from vacancies of Zn, In, Se and S; interstitial Zn, In, Se and S; the antisites S on Zn, S on In, Se on Zn, Se on In, Zn on S, Zn on Se, In on S, In on Se, In on Zn and Zn on In. Net charges are in brackets, with any spin. With its electrons paired, each is taken at its usual charges, or, if it has none, at growing charges of both signs, up to one that is too great for it, and beyond 4 only as far as its ions' full charges lead. Unpaired electrons are tried where one of those states has a level for them. A listed state needn't be the defect's stable one anywhere in the gap, and at a high charge may include carriers that the host traps beside it. The supercell has 49 atoms, and its images lie 10.5 Å apart. There, at one mean-value k-point, away from Γ, VASP relaxed 149 defect structures with PBEsol, and then, with r²SCAN+rVV10, each defect's best at each charge that it held. A relaxation stops, often at its first step in the second functional, once it is predicted to gain under 4 meV more in the first or 8 meV in the second, and that gain is counted. One that runs out of steps may have up to 50 meV left. The size correction (after Kumagai and Oba) uses a static permittivity of 9.3 to 10.2 by axis.", "A limit is the Fermi level at which the first of these native defects costs nothing, and says nothing of whether a dopant dissolves or is shallow.", "The remaining notes are on the crystal's structure and ground state.", "The gap in r²SCAN+rVV10 is typically 20 to 30% too narrow, by our tests."], "values": {"host_band_gap_eV": 2.18, "p_type_limit_above_valence_band_eV": 0.95, "n_type_limit_below_conduction_band_eV": 0.07, "growth_for_these_limits": "the best for each doping"}, "structure": {"cell": {"a": 5.554, "b": 5.603, "c": 6.878, "alpha": 113.34, "beta": 113.83, "gamma": 89.97}, "sites": [["Zn", "1a", 0, 0, 0], ["In", "1a", 0.5019, 0.4864, 0.0034], ["In", "1a", 0.7421, 0.2404, 0.5018], ["Se", "1a", 0.1322, 0.6447, 0.7328], ["Se", "1a", 0.9236, 0.8591, 0.2698], ["S", "1a", 0.3499, 0.3689, 0.2528], ["S", "1a", 0.6189, 0.0925, 0.7507]], "relaxed_in": "r²SCAN+rVV10", "starting_structure": "a calculated one from the Open Quantum Materials Database"}, "ground_state": {"method": "r²SCAN+rVV10", "program": "our DFT code", "energy_above_hull_meV_per_atom": 18, "magnetic_order": "none"}, "notes_on_the_results": {"notes": ["Aligned by the mean electrostatic potential, HSE06's valence-band top lies 0.31 eV below r²SCAN+rVV10's, and its conduction-band bottom 0.21 eV above r²SCAN+rVV10's, whose gap is 1.67 eV with the supercell's settings. The chemical potentials are bounded by the crystal's competing phases, calculated in our DFT code with r²SCAN+rVV10 at 0 K. Any lower form of its own formula is ignored. These energies put the crystal 18 meV per atom above its competing phases of other formulas, which is within the functional's error, so it is taken as level with them, which narrows the chemical potentials' range or fixes them.", "p-type limit: 0.95 eV, counted from the valence-band top into the gap. With the Fermi level there, In on Zn (+) costs nothing. This is with chemical potentials, counted from the elements at 0 K, of −1.77 eV for Zn, −1.70 eV for In, 0.00 eV for Se and −0.18 eV for S, in equilibrium with elemental Se, solid ZnIn₂S₄ from the Materials Project, solid ZnIn₂Se₄ from the Materials Project and solid ZnS from the Materials Project.", "In that growth, with the Fermi level at the valence-band top, the formation energies, in the order in which the donors would pin it, are −0.95 eV for In on Zn (+), −1.13 eV for interstitial Zn (2+), −0.87 eV for interstitial In (3+), 0.61 eV for interstitial In (2+, spin 1/2), 1.07 eV for Se on In (3+), 0.84 eV for Se on Zn (2+), 1.68 eV for Se on Zn (4+), 1.32 eV for In on S (3+), 1.83 eV for Zn on Se (4+), 1.89 eV for Zn on S (4+), 1.42 eV for In on Se (3+), 1.49 eV for S on In (3+), 1.56 eV for S on Zn (3+, spin 1/2), 2.11 eV for S on Zn (4+), 1.07 eV for the S vacancy (2+), 1.63 eV for Se on Zn (3+, spin 1/2), 1.15 eV for Se on In (2+, spin 1/2), 1.17 eV for the Se vacancy (2+), 2.34 eV for In on S (4+, spin 1/2), 2.36 eV for In on Se (4+, spin 1/2), 3.02 eV for In on Se (5+), 3.09 eV for In on S (5+), 2.14 eV for Zn on Se (3+, spin 1/2), 2.17 eV for Zn on S (3+, spin 1/2), 1.45 eV for S on Zn (2+), 1.51 eV for S on In (2+, spin 1/2), 1.75 eV for Zn on Se (2+), 1.78 eV for Zn on S (2+), 1.96 eV for In on S (2+, spin 1/2), 2.03 eV for In on Se (2+, spin 1/2), 1.03 eV for Se on Zn (+, spin 1/2), 1.14 eV for Se on In (+), 1.43 eV for interstitial Zn (+, spin 1/2), 1.59 eV for S on Zn (+, spin 1/2), 1.76 eV for interstitial In (+), 1.95 eV for the S vacancy (+, spin 1/2), 1.96 eV for S on In (+), 2.08 eV for the Se vacancy (+, spin 1/2), 2.80 eV for In on S (+), 2.82 eV for In on Se (+), 3.05 eV for Zn on S (+, spin 1/2) and 3.17 eV for Zn on Se (+, spin 1/2). Where a defect costs more at a greater charge, by these energies it never takes that charge with the Fermi level in the gap. In on Zn (+) has 2 S at 2.48 Å and 2 Se at 2.58 Å, where Zn had 2 S at 2.34 Å and 2 Se at 2.46 Å.", "n-type limit: 0.07 eV, counted from the conduction-band bottom into the gap. With the Fermi level there, Zn on In (−) costs nothing. By HSE06's edges that is too near the edge to tell whether n-type doping is hindered. This is with chemical potentials, counted from the elements at 0 K, of −1.08 eV for Zn, −0.58 eV for In, −0.73 eV for Se and −0.91 eV for S, in equilibrium with solid ZnIn₂S₄ from the Materials Project, solid ZnIn₂Se₄ from the Materials Project, solid InSe from the Materials Project and solid In₂Se₃ from the Materials Project.", "In that growth, with the Fermi level at the conduction-band bottom, the formation energies, in the order in which the acceptors would pin it, are −0.07 eV for Zn on In (−), 0.23 eV for the Zn vacancy (2−), 1.61 eV for the In vacancy (3−), 1.55 eV for the S vacancy (2−), 1.76 eV for the Se vacancy (2−), 1.92 eV for the In vacancy (2−, spin 1/2), 2.31 eV for In on Zn (2−, spin 1/2), 3.52 eV for In on S (3−), 4.84 eV for Zn on Se (4−), 1.23 eV for the Zn vacancy (−, spin 1/2), 5.11 eV for Zn on S (4−), 1.29 eV for In on Zn (−), 3.99 eV for Zn on Se (3−, spin 1/2), 2.77 eV for interstitial S (2−), 4.21 eV for Zn on S (3−, spin 1/2), 1.53 eV for the S vacancy (−, spin 1/2), 3.15 eV for In on S (2−, spin 1/2), 3.31 eV for Zn on S (2−), 1.67 eV for the Se vacancy (−, spin 1/2), 3.42 eV for Zn on Se (2−), 3.49 eV for interstitial Se (2−), 2.20 eV for In on S (−), 2.21 eV for In on Se (−), 2.98 eV for interstitial S (−, spin 1/2), 3.14 eV for Zn on S (−, spin 1/2), 3.22 eV for Zn on Se (−, spin 1/2) and 3.33 eV for interstitial Se (−, spin 1/2). Where a defect costs more at a greater charge, by these energies it never takes that charge with the Fermi level in the gap. For a lower form of interstitial Se (2−) there is only a rough estimate from PBEsol, by which it would pin the Fermi level later. Zn on In (−) has 2 S at 2.34 Å and 2 Se at 2.47 Å, where In had 2 S at 2.48 Å and 2 Se at 2.59 Å.", "In on Se (3−) and In on Se (2−) are left out, since each doesn't hold that charge here, and gives electrons to the conduction band or to distant atoms. Whether a defect holds a charge was tested only in PBEsol or r²SCAN, so a state that is left out might be held with the Fermi level between r²SCAN's band edge and HSE06's. The n-type limit lies beyond r²SCAN's own band edge, so such a state could pin the Fermi level sooner. A hole or an electron in a wide orbital that is made of a band's own states is taken to move with that band's edge from r²SCAN to HSE06. The formation energies above include that change, which is 0.21 eV for interstitial Zn (+, spin 1/2), 0.31 eV for Se on Zn (3+, spin 1/2) and 0.21 eV for In on S (2−, spin 1/2)."]}, "run_times": {"this_property": ["Our DFT code, r²SCAN single point (7 atoms, 4×4×4 k-mesh): 13 s on 4 vCPUs (AMD EPYC).", "Our DFT code, r²SCAN single point (7 atoms, 294 k-points): 16 s on 16 vCPUs (AMD EPYC).", "Our DFT code, r²SCAN single point with band energies (7 atoms, 4×4×4 k-mesh, bands at 202 k-points): 14 s on 16 vCPUs (AMD EPYC).", "Our DFT code, r²SCAN single point with band energies (7 atoms, 4×4×4 k-mesh, bands at 7 k-points): 12 s on 4 vCPUs (AMD EPYC).", "Our DFT code, HSE06 single point (7 atoms, 4×4×4 k-mesh): 50 s on 16 vCPUs (AMD EPYC).", "Our DFT code, r²SCAN single point with band energies (7 atoms, 150 k-points, bands at 4 k-points): 27 s on 4 vCPUs (Intel Xeon).", "Our DFT code, r²SCAN DFPT Γ-point phonons, permittivity and Born charges with their ground state (7 atoms, 96 k-points, 294-point k-mesh for the density and further k-points of its own for the field's response): 85 s on 16 vCPUs (AMD EPYC).", "pydefect, finite-size charge corrections, 218 runs: 2 to 4 s each on 4 vCPUs, summing to 7.9 min.", "Its runs, timed or not, include those on the perfect crystal, and any on an element, but not those behind its hull of competing phases."]}}